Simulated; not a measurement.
{"fragment": "BH2OC(CH3)(CHC(CH3)(O))", "formula": "BC5H9O2", "face": "Mo(321)", "about": "Part of a network of reactions for the thermal atomic layer deposition of Mo on itself. The slab was cut from the crystal at rev-vdW-DF2's lattice (a = 3.149 Å), and is 8.2 Å thick, with its lowest 45% of atoms held. It has narrow (110) terraces, between close-packed steps. In rev-vdW-DF2's tests of this slab with Cl, CO and an adatom, a finer k-mesh than the energies' moved an energy of adsorption by up to 0.02 eV (0.9%), a wider cell (where the site was the same) by 0.010 eV (0.5%), and more held layers by 0.007 eV (0.4%), where the percentages are of those energies' mean size.", "method": "Plane-wave PAW DFT. rev-vdW-DF2 made the structures and vibrations, from starts that learned potentials proposed, and r²SCAN+rVV10, optB88-vdW and RPBE are single points on those structures. optB88-vdW is close kin to rev-vdW-DF2, so their agreement shows little, and RPBE has no dispersion, so it binds large fragments too weakly. A star marks what is adsorbed. Each fragment is alone in its cell on a clean face, where a film that grows is crowded and rough. Energies are electronic, with no zero-point energy unless they say so. The slab is Mo66, with its lowest 30 atoms held, in a cell of 1.11 nm² by 25 Å, with a dipole correction. Its k-mesh is 2×2 shifted for structures and 3×3 for energies, which are extrapolated from a Gaussian smearing of 0.2 eV. Each energy had a search for lower electronic states. rev-vdW-DF2's also tested for a magnet, and the other methods have spin only where it found one. Free molecules and solids were relaxed in rev-vdW-DF2 too, in cells and meshes of their own, and each method has one cutoff for them and the slab. Atoms count as bonded within 1.22 times the sum of their covalent radii plus 0.1 Å, and hollows of different stacking aren't told apart. Wavenumbers are with the slab held still, so by the reduced mass the stretch of a bond to one of its atoms is too low, by up to about half where that atom is much the lighter.", "search": "The learned potential PET-MAD relaxed 112 starts, which were made by docking it at random sites. It then tried 96 changes to the lowest. Another learned potential relaxed 144 more starts. DFT relaxed 5 of the proposed structures.", "known_errors": ["Against 9 binding energies of H, O and small molecules on Ru, Rh and Ir, derived from measurements, the mean absolute error was 0.33 eV (29% of the mean size) in rev-vdW-DF2, 0.49 (43%) in r²SCAN+rVV10, 0.33 (29%) in optB88-vdW and 0.29 (25%) in RPBE. In rev-vdW-DF2, all of them were too strong. RPBE's error is mostly that of NH₃ and two alkanes, which it binds too weakly or not at all. In rev-vdW-DF2, 7 differences between them of over 0.2 eV (0.61 on average) were 25% off, and 100% had the right sign. So rev-vdW-DF2 missed our pass mark (0.2 eV and 25%, with differences under 50% off and 85% right in sign). Trends between faces are barely tested. No measured case had a halogen, a precursor or a large ligand, or was on Mo or a compound.", "A random 75 early fragments were searched again, about three times as hard and from another seed. In rev-vdW-DF2 that found a state over 0.1 eV lower (3% of a mean formation energy) in 6 of them, by at most 0.8 eV. The larger ones among them had had about 50 to 65 starts on PET-MAD, where later ones have 112."], "first_starts_that_became_something_else_on_PET-MAD": {"BHOC(CH3)(CHC(CH3)(O))* + H*": 9, "cyclo[BH2OC(CH3)CHC(CH3)O]*": 2, "cyclo[BHC(CH3)(CHC(CH3)(O))O]* + H*": 2, "cyclo[BH2C(CH3)(CHC(CH3)(O))O]*": 2, "others": 2}, "adsorption_energy_eV": {"reaction": "BH2OC(CH3)(CHC(CH3)(O))(g) → BH2OC(CH3)(CHC(CH3)(O))*", "rev-vdW-DF2": -3.56, "r²SCAN+rVV10": -4.04, "optB88-vdW": -3.36, "RPBE": -1.84, "range": "2.20 eV, 69% of their mean size (0.68 eV without RPBE)", "signs": "agree"}, "formation_energy_eV": {"reaction": "BH3(g) + 2 H2O(g) + 5 CH4(g) → BH2OC(CH3)(CHC(CH3)(O))* + 9 H2(g)", "rev-vdW-DF2": 0.0, "r²SCAN+rVV10": 0.22, "optB88-vdW": 0.12, "RPBE": 2.81, "range": "2.81 eV, 357% of their mean size (0.22 eV without RPBE)", "signs": "too near zero to tell"}, "desorption": {"about": "Whole, by detailed balance with an ideal gas, assuming that every collision sticks with no barrier, on 15 sites a nm². It may react sooner. The adsorbate's atoms vibrate harmonically on a rigid slab, with imaginary modes and those under 50 cm⁻¹ raised to that, which understates the entropy of what is loosely bound.", "°C": [200, 300, 400], "rev-vdW-DF2_zero_point_change_on_adsorbing_eV": -0.17, "free_energy_of_adsorption_at_10_Pa_eV": {"rev-vdW-DF2": [-2.21, -1.9, -1.6], "r²SCAN+rVV10": [-2.69, -2.38, -2.08], "optB88-vdW": [-2.01, -1.7, -1.4], "RPBE": [-0.49, -0.18, 0.12]}, "log10_rate_constant_per_s": {"rev-vdW-DF2": [-19.7, -12.9, -8.2], "r²SCAN+rVV10": [-24.8, -17.1, -11.7], "optB88-vdW": [-17.5, -11.1, -6.6], "RPBE": [-1.3, 2.2, 4.7], "range": [23.5, 19.3, 16.4], "range_without_RPBE": [7.3, 6.0, 5.1]}}, "in_rev-vdW-DF2": {"bonded": "B to 4 Mo; H to 2 Mo; H to 1 Mo; O to 1 Mo (×2); C to 2 Mo (×2); C to 1 Mo", "bonds_to_the_slab_Å": {"B1–Mo(s)": [2.35, 2.36, 2.62, 2.62], "H2–Mo(s)": [1.9, 2.16], "H3–Mo(s)": [1.89], "O4–Mo(s)": [2.3], "C5–Mo(s)": [2.38, 2.41], "C10–Mo(s)": [2.22], "C12–Mo(s)": [2.38, 2.5], "O17–Mo(s)": [1.96]}, "own_bonds_Å": {"B1–H2": 1.4, "B1–H3": 1.32, "B1–O4": 1.47, "O4–C5": 1.45, "C5–C6": 1.52, "C5–C10": 1.46, "C10–C12": 1.44, "C12–C13": 1.51, "C12–O17": 1.38}, "bader_charge_e": -1.74, "bader_charges_e": {"B1": 0.96, "O4": -1.25, "C5": 0.15, "C6": 0.03, "C10": -0.17, "C12": 0.36, "C13": 0.03, "O17": -1.03}, "work_function_eV": {"clean": 4.45, "with_it": 4.13}, "d_band_centre_of_the_bonded_atoms_when_clean_eV": -0.19, "largest_move_of_a_slab_atom_Å": 0.21, "wavenumbers_cm-1": "80 111 130 155 163 176 206 264 275 300 319 335 378 398 455 493 511 520 554 572 700 782 789 852 879 933 970 988 1015 1041 1131 1165 1219 1247 1343 1346 1353 1361 1403 1423 1428 1434 1486 1676 2880 2911 2943 2997 3020 3026 3082", "poses_and_their_eV_above_it_on_the_structures_mesh": [["B to 4 Mo; H to 2 Mo; H to 1 Mo; O to 1 Mo (×2); C to 2 Mo (×2); C to 1 Mo", 0.0], ["B to 4 Mo; H to 1 Mo (×2); O to 1 Mo; C to 1 Mo (×3); O to 2 Mo", 0.11], ["B to 3 Mo; H to 1 Mo (×2); O to 1 Mo; C to 1 Mo (×3); O to 2 Mo", 0.38], ["B to 3 Mo; H to 1 Mo (×2); C to 1 Mo (×2); C to 2 Mo; O to 2 Mo", 0.46], ["B to 3 Mo; H to 1 Mo (×2); C to 1 Mo; C to 2 Mo; C to 3 Mo; O to 2 Mo", 0.51]], "structure_Å": "B1 0.00 0.00 0.54; H2 -0.93 1.03 0.30; H3 1.08 0.59 1.02; O4 -0.49 -0.78 1.68; C5 -1.89 -0.94 1.98; C6 -1.98 -2.06 3.01; H7 -3.02 -2.30 3.25; H8 -1.45 -1.76 3.93; H9 -1.50 -2.99 2.64; C10 -2.67 0.29 2.08; H11 -2.15 1.24 1.98; C12 -4.10 0.37 2.18; C13 -4.99 -0.61 2.93; H14 -4.81 -0.51 4.02; H15 -6.04 -0.37 2.73; H16 -4.82 -1.65 2.64; O17 -4.63 1.64 2.07; Mo(s) -1.24 0.34 -1.45; Mo(s) 0.78 -1.52 -1.44; Mo(s) 1.79 0.88 -0.71; Mo(s) -1.20 -2.28 0.10; Mo(s) -0.28 2.82 -0.71; Mo(s) -3.31 -0.52 0.12; Mo(s) -5.16 1.46 0.19"}, "run_times": ["a search for a fragment's poses with the learned potential PET-MAD (83 atoms): 550 s on 16 vCPUs (AMD EPYC).", "relaxations with a learned potential, and not DFT (83 atoms): 23 s on one shared H100.", "rev-vdW-DF2 relaxation of a slab, 6 runs (66 to 83 atoms): 29 to 772 s each on 16 vCPUs (AMD EPYC, Intel Xeon).", "rev-vdW-DF2 single point on a slab, with a search for lower electronic states, 3 runs (66 to 83 atoms): 16 to 458 s each on 16 vCPUs (AMD EPYC, Intel Xeon).", "r²SCAN+rVV10 single point on a slab, with a search for lower electronic states, 2 runs (66 to 83 atoms): 117 to 231 s each on 16 vCPUs (AMD EPYC, Intel Xeon).", "optB88-vdW single point on a slab, with a search for lower electronic states, 2 runs (66 to 83 atoms): 36 to 133 s each on 16 vCPUs (AMD EPYC, Intel Xeon).", "RPBE single point on a slab, with a search for lower electronic states, 2 runs (66 to 83 atoms): 34 to 98 s each on 16 vCPUs (AMD EPYC, Intel Xeon).", "rev-vdW-DF2 force constants of an adsorbate by finite differences in the DFT code, 3 runs (83 atoms): 561 to 802 s each on 16 vCPUs (AMD EPYC, Intel Xeon)."]}